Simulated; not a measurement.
{"formula": "RbYS4", "space_group": "P4/nbm", "property": "spin–orbit splittings at the band edges", "method": {"name": "r²SCAN with spin–orbit coupling", "program": "dft", "known_error": "In our tests on 11 semiconductors with no atom heavier than tellurium, r²SCAN's split-off energies were typically 5% under the measured ones (in Carrier and Wei, arXiv:cond-mat/0403409), while its gaps are usually too narrow, and its spin splittings have had only one test against measurement (Sakano et al., arXiv:1205.3005)."}, "notes": ["The bands, and so the gap, were made self-consistent with spin–orbit coupling, with no atom moved.", "The crystal has an inversion, which with time reversal keeps every level twofold, so no band's spins are split.", "Coordinates of k are in the reciprocal axes of the conventional cell.", "The remaining notes are on the crystal's structure and ground state.", "The gap in r²SCAN is typically 20 to 30% too narrow, by our tests."], "values": {"r²SCAN_gap_without_the_coupling_eV": 1.39, "r²SCAN_gap_with_the_coupling_eV": 1.39, "valence_top_at": "Γ", "conduction_bottom_at": "near k = (0.27, 0.27, 0)", "valence_spin_splitting_meV": 0, "valence_spin_splitting_coefficient_α_eV_Å": 0, "conduction_spin_splitting_meV": 0, "conduction_spin_splitting_coefficient_α_eV_Å": 0}, "structure": {"origin_choice": 2, "cell": {"a": 5.955, "c": 8.25}, "sites": [["Rb", "2a", 0.25, 0.25, 0], ["Y", "2b", 0.25, 0.25, 0.5], ["S", "8m", 0.125, 0.875, 0.3035]], "relaxed_in": "r²SCAN", "starting_structure": "a calculated one, made by putting other elements into a structure from the Materials Project or the Crystallography Open Database and relaxing it with the learned potential PET-OMat"}, "ground_state": {"method": "r²SCAN", "program": "dft", "energy_above_hull_meV_per_atom": 12, "magnetic_order": "none"}, "notes_on_the_results": {"notes": ["Without the coupling, neither edge is a threefold level that lies clear of the other bands, so no split-off energy is given."]}, "run_times": {"this_property": ["r²SCAN+SOC single point with band energies (12 atoms, 36 k-points, with a search for the band edges over many further k-points): 4 s on 16 vCPUs (AMD EPYC)."]}}